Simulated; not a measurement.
{"formula": "Ca2Ni3Zn", "space_group": "P6_3/mmc", "property": "Bader charges", "method": {"name": "r²SCAN, with Bader's analysis of the density", "program": "our DFT code", "known_error": "In our tests on over 100 crystals, our DFT code's and VASP's mean charges of an element differed by 0.01 e in the median, and by about 0.3 e at most, in perchlorates, where our DFT code's match a calculation with all the electrons."}, "notes": ["A Bader charge is not an oxidation state: in a salt it's usually smaller, and in an alloy it also counts how the atoms share the space.", "Our own script averages the atoms' charges, and gives any maximum of the density on a bond between two like atoms of a non-metal or metalloid to those atoms.", "Electrons between the atoms, as in an electride, count as an atom's unless the density has a maximum there."], "values": {"mean_charges_e": {"Ca": 1.25, "Ni": -0.73, "Zn": -0.31}, "mean_basin_volumes_Å3": {"Ca": 13.0, "Ni": 17.7, "Zn": 16.7}}, "structure": {"cell": {"a": 5.195, "c": 8.207}, "sites": [["Ca", "4f", "1/3", "2/3", 0.0646], ["Ni", "6h", 0.8341, 0.6682, 0.25], ["Zn", "2a", 0, 0, 0]], "relaxed_in": "r²SCAN", "starting_structure": "a calculated one from the Alexandria database"}, "ground_state": {"method": "r²SCAN", "program": "our DFT code", "energy_above_hull_meV_per_atom": 29, "magnetic_order": "none"}, "run_times": {"this_property": ["Our DFT code, r²SCAN single point with Bader charges (12 atoms, 600 k-points): 31 s on 4 vCPUs (AMD EPYC)."]}}